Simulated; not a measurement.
{"formula": "Cs2SbCl7", "space_group": "Fm-3m", "property": "spin–orbit splittings at the band edges", "method": {"name": "r²SCAN with spin–orbit coupling", "program": "dft", "known_error": "In our tests on 11 semiconductors with no atom heavier than tellurium, r²SCAN's split-off energies were typically 5% under the measured ones (in Carrier and Wei, arXiv:cond-mat/0403409), while its gaps are usually too narrow, and its spin splittings have had only one test against measurement (Sakano et al., arXiv:1205.3005)."}, "notes": ["The bands, and so the gap, were made self-consistent with spin–orbit coupling, with no atom moved.", "The crystal has an inversion, which with time reversal keeps every level twofold, so no band's spins are split."], "caution": "The crystal's structure or ground state is in some doubt; see the notes after the results.", "structure": {"cell": {"a": 10.851}, "sites": [["Cs", "8c", 0.25, 0.25, 0.25], ["Sb", "4a", 0, 0, 0], ["Cl", "4b", 0.5, 0.5, 0.5], ["Cl", "24e", 0.2241, 0, 0]], "relaxed_in": "r²SCAN+rVV10", "starting_structure": "a calculated one from the Alexandria database"}, "values": {"r²SCAN_gap_without_the_coupling_eV": 0.88, "r²SCAN_gap_with_the_coupling_eV": 0.86, "valence_top_at": "L", "conduction_bottom_at": "Γ", "valence_spin_splitting_meV": 0, "valence_spin_splitting_coefficient_α_eV_Å": 0, "conduction_spin_splitting_meV": 0, "conduction_spin_splitting_coefficient_α_eV_Å": 0}, "ground_state": {"method": "r²SCAN+rVV10", "program": "dft", "energy_above_hull_meV_per_atom": 76, "magnetic_order": "none"}, "notes_on_the_results": {"notes": ["Without the coupling, neither edge is a threefold level that lies clear of the other bands, so no split-off energy is given.", "The remaining notes are on the crystal's structure and ground state.", "At its size, the gap in r²SCAN+rVV10 is typically 20 to 40% too narrow, by our tests, and can be under half the real one."]}, "run_times": {"this_property": ["r²SCAN single point, 2 runs (10 atoms): 5 s (5×5×5 k-mesh) and 12 s (3×3×3 k-mesh) on 4 vCPUs (Intel Xeon).", "r²SCAN single point with band energies, 2 runs (10 atoms, 4×4×4 k-mesh): 5 s (bands at 15 k-points) and 8 s (bands at 33 k-points) on 4 vCPUs (Intel Xeon).", "r²SCAN+SOC single point with band energies (10 atoms, 4×4×4 k-mesh, with a search for the band edges over many further k-points): 13 s on 16 vCPUs (Intel Xeon).", "Together these used 5.5 vCPU-minutes."]}}